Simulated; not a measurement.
{"formula": "Mo3Mn3C", "space_group": "Fd-3m", "property": "orbital make-up of the electronic states", "method": {"name": "r²SCAN, with Löwdin's projections of the states", "program": "our DFT code", "known_error": "In our tests on 61 crystals, our DFT code and VASP agreed within 0.05 eV on a centre and 1 point on a share nine times in ten, but another choice of orbitals often changes a share by 10 to 60% of itself, and typically moves a centre by 0.1 eV, or by 0.3 for an early metal's d and 0.7 for a metal's p."}, "notes": ["Our DFT code projects the states on free atoms' orbitals, made orthogonal by Löwdin's method, and our own script averages over energy, so counts and shares are approximate.", "A shell's centre is the mean energy of the middle 80% of its filled states, over all its element's atoms, and its marks are the means around their 10% and 90% points. Its count includes its share of the bonds, so a formally empty shell has one too.", "Energies are from the Fermi level, and states are counted down to −12 eV, or −17 for Mo 4d and C 2p. A shell may have gaps between its marks, so its centre is a mean and needn't be a level. Weight in a distant band can pull a mark far out, and the centre too.", "Densities of states are of both spins, and are converged to about 5%, except beside narrow peaks and in dips. Those at the Fermi level are averaged over about 0.1 eV, so beside a steep edge they take in its tail.", "The rest of the states lies in shells that aren't named, such as most elements' outer s, or in no orbital, as between the atoms. Most metals' empty p shells aren't projected on, so their neighbours' counts and shares take in part of that weight.", "The remaining notes are on the crystal's structure and ground state.", "r²SCAN can give a metal moments that are too large, or that the real one lacks, and can choose the wrong order.", "r²SCAN's large moments on Mn made several metals' volumes over 5% too large in our tests."], "values": {"filled_shells": {"Mo 4d": {"electrons_per_atom": 5.2, "centre_eV": -2.64, "lower_mark_eV": -5.8, "upper_mark_eV": -0.5}, "Mn 3d": {"electrons_per_atom": 5.7, "centre_eV": -2.7, "lower_mark_eV": -4.2, "upper_mark_eV": -0.6}, "C 2p": {"electrons_per_atom": 3.2, "centre_eV": -4.9, "lower_mark_eV": -6.4, "upper_mark_eV": -2.4}}, "states_at_the_fermi_level_per_eV_per_atom": 0.52, "mean_states_per_eV_per_atom_in_ranges_from_the_fermi_level": {"−1.5 to 0 eV": 0.98, "−0.3 to 0 eV": 0.82, "0 to 0.3 eV": 0.54, "0 to 1.5 eV": 0.68}, "shares_at_the_fermi_level_percent": {"Mo 4d": 52, "Mn 3d": 39, "C 2p": 2, "the rest": 7}, "states_at_the_fermi_level_per_eV_per_atom_of_its_element": {"Mo 4d": 0.64, "Mn 3d": 0.47, "C 2p": 0.075}}, "structure": {"origin_choice": 2, "cell": {"a": 11.318}, "sites": [["Mo", "48f", 0.4372, 0.125, 0.125], ["Mn", "16c", 0, 0, 0], ["Mn", "32e", 0.2089, 0.2089, 0.2089], ["C", "16d", 0.5, 0.5, 0.5]], "relaxed_in": "r²SCAN", "starting_structure": "a calculated one from the Materials Project"}, "ground_state": {"method": "r²SCAN", "program": "our DFT code", "energy_above_hull_meV_per_atom": 11, "magnetic_order": "ferrimagnetic"}, "notes_on_the_results": {"notes": ["Within 1.5 eV of the Fermi level the density of states, per eV and atom and averaged over about 0.1 eV, is highest (1.38) at −0.70 eV. It stays above half of that from −1.58 to −0.08 eV, which reaches beyond those 1.5 eV. Within 1.5 eV of the Fermi level it is lowest (0.48) at +0.10 eV."]}, "run_times": {"this_property": ["Our DFT code, r²SCAN single point with density of states (28 atoms, 6×6×6 k-mesh, 10×10×10 k-mesh for the density of states, spin-polarised): 92 s on 16 vCPUs (AMD EPYC)."]}}